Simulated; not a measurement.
{"formula": "Eu3TiO6", "space_group": "Cmc2_1", "property": "relaxed structure and formation energy", "method": {"name": "r²SCAN", "program": "dft", "known_error": "On oxides and halides in our tests, it missed measured formation enthalpies by 0.07 eV per atom and volumes by 1% on average. Its competing phases and elements may have used any of our builds. Put on one zero, their energies agreed within 0.13 meV per atom in nine of ten, but about one magnetic run in fifty ended in another state."}, "notes": ["A learned potential took the relaxation's first steps, and DFT finished it. No distortion of lower symmetry was looked for, except any that an order of spins or orbitals brings, so the crystal may be unstable against one.", "The hull is built from a list of measured and predicted phases of these elements, in the same method. Most of those were relaxed by a learned potential and then loosely by DFT, which in a few left the potential's cell as it was.", "In our tests the cohesive energies of 22 transition metals missed by 0.4 eV per atom on average, and a compound carries its elements' errors in proportion.", "A label such as Eu1 counts that element's sites, in the structure's order.", "Our list of phases has no other structure of this formula, so none was compared.", "r²SCAN can make the volume of a compound of divalent Eu 5% too small. It also binds trivalent Eu too weakly, by about 0.6 eV for each Eu atom beyond its usual error, in our test against measurement.", "r²SCAN can choose the wrong magnetic order in a metal."], "caution": "Some of these results are doubtful; see the notes after them.", "structure": {"cell": {"a": 9.162, "b": 11.585, "c": 5.614}, "sites": [["Eu", "4a", 0, 0.101, 0], ["Eu", "8b", 0.1958, 0.3973, 0.032], ["Ti", "4a", 0, 0.3059, 0.5712], ["O", "4a", 0, 0.2885, 0.2439], ["O", "4a", 0, 0.4528, 0.6884], ["O", "8b", 0.151, 0.2403, 0.7293], ["O", "8b", 0.1598, 0.013, 0.268]], "relaxed_in": "r²SCAN", "before_relaxation": {"source": "a guess, made by putting other elements into another crystal's structure, and relaxing or resizing it with learned potentials", "space_group": "Cmc2_1", "cell": {"a": 9.171, "b": 11.579, "c": 5.605}, "sites": [["Eu", "4a", 0, 0.1008, 0], ["Eu", "8b", 0.1957, 0.3974, 0.0344], ["Ti", "4a", 0, 0.3056, 0.5744], ["O", "4a", 0, 0.2879, 0.2462], ["O", "4a", 0, 0.4531, 0.6922], ["O", "8b", 0.1514, 0.2395, 0.7343], ["O", "8b", 0.1598, 0.0139, 0.2677]]}}, "values": {"formation_energy_eV_per_atom": -3.351, "energy_above_hull_meV_per_atom": 0, "cohesive_energy_eV_per_atom": 6.18, "band_gap_eV": 0.0, "states_at_fermi_level_per_eV_per_atom": 1.02, "unenhanced_sommerfeld_coefficient_mJ_per_K2_per_mol_of_atoms": 2.4, "density_g_per_cm3": 6.69, "volume_Å3_per_atom": 14.9, "magnetic_order": "ferromagnetic", "kind_of_order_is_decided_in_this_method": false, "net_moment_μB_per_formula_unit": 19.0, "dimensions_of_bonding": 3, "is_polar": true, "nearest_neighbours_Å": {"Ti–O": 1.81, "Eu–O": 2.24}, "neighbours": {"Eu1 and Eu2": "7 O at 2.24 to 2.71 Å", "Ti": "4 O (2 at 1.81, 1 at 1.82 and 1 at 1.85 Å) [TiO₄ tetrahedron, angles 100 to 117°]", "O1 and O3": "1 Ti at 1.81 to 1.85 Å and 3 Eu at 2.40 to 2.61 Å", "O2": "1 Ti at 1.82 Å and 4 Eu (2 at 2.65 and 2 at 2.71 Å)", "O4": "4 Eu at 2.24 to 2.36 Å"}, "shortest_distances_of_other_pairs_Å": {"Eu–Ti": 3.32, "Eu–Eu": 3.59}, "lowest_mixture_of_other_formulas": [{"formula": "Eu7Ti6O21", "space_group": "P-1", "share_of_atoms": 0.567, "formation_energy_eV_per_atom": -3.414, "structure_is_by_analogy": true}, {"formula": "Eu3O4", "space_group": "Pnma", "share_of_atoms": 0.35, "formation_energy_eV_per_atom": -3.175, "structure_is_from": "the Materials Project"}, {"formula": "Eu2O3", "space_group": "Ia-3", "share_of_atoms": 0.083, "formation_energy_eV_per_atom": -3.137}], "energy_above_that_mixture_meV_per_atom": -43}, "notes_on_the_results": {"notes": ["The states at the Fermi level are averaged over about 0.1 eV. Its bands overlap so little that this average may be what gives it most of them, so they and the Sommerfeld coefficient are only rough.", "Through its 7 O, Eu1 shares edges with 8 Eu and 1 Ti, and corners with 2 Eu and 1 Ti. Through its 7 O, Eu2 shares a face with 1 Eu, edges with 5 Eu and 1 Ti, and corners with 5 Eu and 3 Ti. Through its 4 O, Ti shares edges with 3 Eu, and corners with 7 Eu.", "The formation energy is relative to distorted bcc Eu (antiferromagnetic in r²SCAN), ω-Ti (lower in r²SCAN than its usual form) and O₂ molecules.", "The relaxed crystal is itself among the listed phases, one built by analogy with a form of Eu₃FeO₆.", "Its Eu has a moment of about 6 μB, which marks it as trivalent, or nearly so. The real trivalent ion has no moment in its ground state, since its orbital moment, which is left out here, cancels its spin. r²SCAN also puts its one empty majority-spin 4f level at or just above the Fermi level, which closes any real gap or makes it far too narrow.", "The magnetic order is undecided, since the lowest states are too close to rank with confidence.", "Any gap is under 0.05 eV, as the valence and conduction bands touch or nearly do. r²SCAN puts europium's filled 4f states too high, which often closes a gap, and then makes its magnetic order unreliable. In that functional the crystal's electrons nearly fill whole bands, so the real one may well be a semiconductor."]}, "run_times": {"relaxation_and_ground_state": ["The learned potential PET-OMat, first guess at the structure, which DFT may not use (20 atoms): 10 s on 4 vCPUs (AMD EPYC).", "r²SCAN single point, 5 runs (20 atoms, spin-polarised): from 28 s (75 k-points, light settings) to 82 s (72 k-points, light settings) on 4 vCPUs, summing to 4.9 min.", "r²SCAN single point, 19 runs (spin-polarised): from 12 s (20 atoms, 75 k-points, light settings) to 83 s (40 atoms, 144 k-points) on 16 vCPUs, summing to 7.7 min.", "r²SCAN relaxation (20 atoms, 128 k-points, spin-polarised, 5 steps): 39 s on 16 vCPUs (AMD EPYC).", "r²SCAN single point with band energies, 2 runs (20 atoms, 288 k-points, spin-polarised): 32 s (bands at 15 k-points) and 78 s (bands at 150 k-points) on 16 vCPUs (AMD EPYC).", "Together these used 3.0 vCPU-hours."]}}